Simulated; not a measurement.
{"formula": "CaBiO3", "space_group": "R3", "property": "elastic stiffness", "method": {"name": "r²SCAN, from the stresses under strains of about 1% with the atoms relaxed, at 0 K", "program": "dft", "known_error": "In our tests of r²SCAN on semiconductors and insulators without moments, the bulk modulus was typically 6% from the measured one (167 crystals), and the shear modulus 4%, mostly too high (57)."}, "notes": ["The constants are the independent ones, in Voigt's notation, with x along a and y in the plane of a and b.", "The first three moduli are a polycrystal's, as Hill's means of Reuss's and Voigt's bounds, and they give the sound speeds and the Debye temperature. The hydrostatic bulk modulus is a single crystal's, in the limit of zero pressure. The minimum conductivity is Cahill's estimate of what vibrations alone would carry in the same solid fully disordered, at high temperature, and isn't the crystal's.", "An elastically stable crystal can still have unstable vibrations.", "The values leave out spin–orbit coupling.", "The remaining notes are on the crystal's structure and ground state.", "The gap in r²SCAN is typically 20 to 30% too narrow, by our tests."], "structure": {"cell": {"a": 5.881, "c": 14.836}, "sites": [["Ca", "3a", 0, 0, 0], ["Ca", "3a", 0, 0, 0.2218], ["Bi", "3a", 0, 0, 0.5028], ["Bi", "3a", 0, 0, 0.7159], ["O", "9b", 0.0677, 0.3403, 0.7813], ["O", "9b", 0.0711, 0.6801, 0.2821]], "relaxed_in": "r²SCAN", "starting_structure": "a calculated one from the Open Quantum Materials Database"}, "values": {"bulk_modulus_GPa": 98.1, "shear_modulus_GPa": 44.8, "young_modulus_GPa": 117, "poisson_ratio": 0.3, "elastically_stable": true, "elastic_constants_GPa": {"C11": 178, "C12": 94.2, "C13": 62.9, "C33": 119, "C44": 50.3, "C14": -3.0, "C15": -2.8}, "density_g_per_cm3": 6.66, "hydrostatic_bulk_modulus_GPa": 94.5, "bulk_modulus_bounds_GPa": [94.5, 102], "shear_modulus_bounds_GPa": [44.1, 45.4], "universal_anisotropy_index": 0.22, "bulk_over_shear_modulus": 2.19, "young_moduli_along_x_y_z_GPa": [118, 118, 89.8], "linear_compressibilities_along_x_y_z_per_TPa": [2.29, 2.29, 5.98], "longitudinal_sound_speed_km_per_s": 4.87, "transverse_sound_speed_km_per_s": 2.59, "mean_sound_speed_km_per_s": 2.9, "debye_temperature_K": 351, "minimum_lattice_thermal_conductivity_W_per_m_K": 0.93}, "ground_state": {"method": "r²SCAN", "program": "dft", "energy_above_hull_meV_per_atom": 0, "magnetic_order": "none"}, "run_times": {"this_property": ["r²SCAN relaxation in a fixed cell for the elastic constants, 4 runs (10 atoms, 5×5×5 k-mesh): from 20 s to 28 s (both of those: 6 steps) on 16 vCPUs (AMD EPYC), summing to 93 s.", "r²SCAN relaxation in a fixed cell for the elastic constants (10 atoms, 5×5×5 k-mesh, 5 steps): 21 s on 4 vCPUs (AMD EPYC).", "Together these used 26 vCPU-minutes."]}}